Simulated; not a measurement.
{"formula": "HfAs2O7", "space_group": "P2_1/c", "property": "point defect", "of": {"defect": "Yb on Hf's site"}, "method": {"name": "r²SCAN supercell at one k-point, searched from several starting structures in PBEsol, corrected for its size, and set against HSE06's band edges", "program": "VASP 6.6.1, with our DFT code for the band edges and the permittivity, and pydefect 0.10.1 for the correction", "known_error": "Levels of a 4f shell weren't checked against measurement, but in r²SCAN Eu's lay 1.1 and 2.9 eV nearer the valence band, in two crystals, than an empirical model of spectra puts them; formation energies were 0.5 eV off for Schottky and Frenkel pairs, nearly all in halides, and a like calculation of neutral oxygen vacancies was 0.8 eV off."}, "notes": ["Charges from +2 to −2 were calculated, in a supercell of 80 atoms whose images lie 10.2 Å apart. There, at one mean-value k-point, away from Γ, VASP relaxed 15 defect structures with PBEsol, and then, with r²SCAN, the best at each charge that the defect held. A relaxation stops, often at its first step in the second functional, once it is predicted to gain under 4 meV more in the first or 8 meV in the second, and that gain is counted. One that runs out of steps may have up to 50 meV left. The size correction (after Kumagai and Oba) uses a static permittivity of 8.0 to 8.5 by axis.", "Each charge's spin was chosen at a k-point that splits degenerate levels, and in PBEsol unless another came close there, so a higher one may be the true one. Only the nearest neighbours are listed, so longer bonds may be left out.", "The remaining notes are on the crystal's structure and ground state.", "The gap in r²SCAN is typically 20 to 30% too narrow, by our tests."], "caution": "Some of these results are doubtful; see the notes after them.", "structure": {"cell": {"a": 5.423, "b": 13.27, "c": 10.186, "beta": 121.48}, "sites": [["Hf", "4e", 0.1314, 0.1531, 0.345], ["As", "4e", 0.2828, 0.6865, 0.5653], ["As", "4e", 0.3901, 0.0204, 0.69], ["O", "4e", 0.0191, 0.6768, 0.3828], ["O", "4e", 0.1395, 0.5282, 0.2186], ["O", "4e", 0.1822, 0.7457, 0.1666], ["O", "4e", 0.2676, 0.1197, 0.5729], ["O", "4e", 0.3294, 0.5623, 0.6314], ["O", "4e", 0.4036, 0.2233, 0.9112], ["O", "4e", 0.4621, 0.0665, 0.3649]], "relaxed_in": "r²SCAN", "starting_structure": "a guess, made by putting other elements into another crystal's structure, and relaxing or resizing it with learned potentials"}, "values": {"stable_charges": null, "transition_levels": null}, "ground_state": {"method": "r²SCAN", "program": "our DFT code", "energy_above_hull_meV_per_atom": 0, "magnetic_order": "none"}, "notes_on_the_results": {"notes": ["The band edges are HSE06's, by our DFT code, 6.2 eV apart. Aligned by the mean electrostatic potential, HSE06's valence-band top lies 0.82 eV below r²SCAN's, and its conduction-band bottom 0.47 eV above r²SCAN's, whose gap is 4.95 eV with the supercell's settings. These values leave out spin–orbit coupling, which hardly changes the ground state's gap. Unless it is said below, a deep level stays put while those edges move, so its depth changes by that edge's shift.", "The defect's levels aren't settled, since at a charge of +2, +1, 0 and −2 a run didn't finish or didn't settle.", "The study goes on without counting those runs of the defect, so none of the numbers below is settled. That leaves no calculated state at a charge of +2, +1 and −2, though one there may be stable. It may lie far lower, so any formation energy below may be far too high, and any charge beyond those that were calculated is a guess. As the Fermi level rises through the gap, the defect's charge goes from 0 to −1. (0/−1) lies 1.49 eV above the valence-band top and 4.75 eV below the conduction-band bottom.", "At a charge of −1, with one unpaired electron and 96% of the atoms' spin on one Yb, it has 6 O at 2.16 to 2.22 Å, where Hf had 6 O at 2.04 to 2.08 Å. At a charge of 0, with two unpaired electrons and 57% of the atoms' spin on one Yb, it has 6 O at 2.14 to 2.17 Å, where Hf had 6 O at 2.04 to 2.08 Å.", "Formation energy, not settled: 1.03 eV with the Fermi level in mid-gap (2.66 eV at the valence-band top and −2.09 eV at the conduction-band bottom), under the conditions of growth that favour the defect most, with chemical potentials, counted from the elements at 0 K, of −8.49 eV for Yb and −10.03 eV for Hf, in equilibrium with O₂ gas at 1000 K and 1 bar, solid HfAs₈O₁₈ (structure by analogy) and solid YbAsO₄ from the Materials Project. Where the energy is below zero, the defect would form until it had moved the Fermi level.", "At a charge of 0 the defect can capture an electron from the conduction-band bottom, which frees 4.75 eV. Its luminescence isn't settled, since its levels aren't, so these numbers are only for information. The atoms then move, by 1.7 amu^½ Å in mass-weighted distance, and give 0.62 eV to phonons, so the emission peaks at 4.13 eV. Of that relaxation, 0.36 eV is the correction for the cell's size, mostly for the ions' polarisation beyond it. The motion and its forces are only those within the cell. By the forces that set off that motion, the phonons' mean energy is 94 meV, and so the Huang–Rhys factor is 6.6. That makes the band 0.57 eV wide at half its height in the cold, and 0.58 eV at 300 K. The two states' parabolas cross 6.9 eV up, which is the classical barrier to capture without light. Any error in HSE06's gap passes into these energies.", "At a charge of +2, +1, 0 and −2 at least one starting structure didn't settle, or rearranged the whole cell, and is left out. Where Yb has a partly filled d or f shell, its levels are less sure, since r²SCAN misplaces such a shell. Spin–orbit coupling is left out, though it is strong in the f shell of Yb."]}, "run_times": {"this_property": ["Our DFT code, r²SCAN single point (40 atoms, 24 k-points): 13 s on 16 vCPUs (AMD EPYC).", "Our DFT code, HSE06 single point (40 atoms, 12 k-points): 2.5 min on 32 vCPUs (AMD EPYC).", "Our DFT code, r²SCAN single point with band energies (40 atoms, 40 k-points, bands at 4 k-points): 18 s on 16 vCPUs (AMD EPYC).", "Our DFT code, r²SCAN DFPT Γ-point phonons, permittivity and Born charges with their ground state (40 atoms, 24 k-points, further k-points of its own for the field's response): 3.9 min on 16 vCPUs (AMD EPYC).", "pydefect, finite-size charge corrections, 7 runs: 2 s each on 4 vCPUs (AMD EPYC), summing to 14 s.", "Its runs, timed or not, include those on the perfect crystal, and any on an element, but not those behind its hull of competing phases."]}}